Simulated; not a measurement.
{"formula": "CsCoScSe3", "space_group": "Cmcm", "property": "orbital make-up of the electronic states", "method": {"name": "r²SCAN+rVV10, with Löwdin's projections of the states", "program": "our DFT code", "known_error": "In our tests on 61 crystals, our DFT code and VASP agreed within 0.05 eV on a centre and 1 point on a share nine times in ten, but another choice of orbitals often changes a share by 10 to 60% of itself, and typically moves a centre by 0.1 eV, or by 0.3 for an early metal's d and 0.7 for a metal's p."}, "notes": ["Our DFT code projects the states on free atoms' orbitals, made orthogonal by Löwdin's method, and our own script averages over energy, so counts and shares are approximate.", "A shell's centre is the mean energy of the middle 80% of its filled states, over all its element's atoms, and its marks are the means around their 10% and 90% points. Its count includes its share of the bonds, so a formally empty shell has one too.", "Energies are from the valence-band top, and states are counted down to −12 eV, or −17 for Cs 5p, Sc 3d and Se 4p. A shell may have gaps between its marks, so its centre is a mean and needn't be a level. Weight in a distant band can pull a mark far out, and the centre too.", "The shares of the highest filled and the lowest empty state are means over any states that are degenerate with them. Those within 0.3 eV can differ, since a flatter band nearby can outweigh that state.", "The rest of the states lies in shells that aren't named, such as most elements' outer s, or in no orbital, as between the atoms. Most metals' empty p shells aren't projected on, so their neighbours' counts and shares take in part of that weight.", "The empty d shell of Cs isn't projected on, so the other atoms' shares take in part of that weight.", "The d shell of Sc is wide enough to take in part of the neighbours' states, so its weight in the filled states can be too high.", "These states are calculated without spin–orbit coupling, which would split Cs 5p and Se 4p.", "The remaining notes are on the crystal's structure and ground state.", "r²SCAN's large moments can open a gap in a chalcogenide or pnictide of Fe, Co or Ni that is really a metal, as FeSe is, though a real gap may also be over twice as wide.", "r²SCAN+rVV10 can choose the wrong magnetic order, or give one to a crystal that really has none."], "values": {"filled_shells": {"Cs 5p": {"electrons_per_atom": 6.0, "centre_eV": -8.5, "lower_mark_eV": -9.0, "upper_mark_eV": -8.1}, "Co 3d": {"electrons_per_atom": 7.5, "centre_eV": -2.56, "lower_mark_eV": -4.3, "upper_mark_eV": -0.6}, "Sc 3d": {"electrons_per_atom": 1.7, "centre_eV": null, "lower_mark_eV": null, "upper_mark_eV": -1.0}, "Se 4p": {"electrons_per_atom": 4.9, "centre_eV": -2.54, "lower_mark_eV": -4.4, "upper_mark_eV": -0.8}}, "shares_within_0.3_eV_of_the_valence_band_top_percent": {"Se 4p": 51, "Co 3d": 44, "Sc 3d": 3, "the rest": 2}, "shares_within_0.3_eV_of_the_conduction_band_bottom_percent": {"Co 3d": 57, "Sc 3d": 20, "Se 4p": 17, "the rest": 6}, "shares_of_the_highest_filled_state_percent": {"Se 4p": 55, "Co 3d": 43, "Sc 3d": 1, "the rest": 1}, "shares_of_the_lowest_empty_state_percent": {"Co 3d": 52, "Sc 3d": 29, "Se 4p": 14, "the rest": 5}}, "structure": {"cell": {"a": 3.94, "b": 15.848, "c": 10.371}, "sites": [["Cs", "4c", 0, 0.2578, 0.25], ["Co", "4c", 0, 0.5351, 0.25], ["Sc", "4a", 0, 0, 0], ["Se", "4c", 0, 0.9464, 0.25], ["Se", "8f", 0, 0.3866, 0.5539]], "relaxed_in": "r²SCAN+rVV10", "starting_structure": "a calculated one, made by putting other elements into a structure from the Materials Project or the Crystallography Open Database and relaxing it with the learned potential PET-OMat"}, "ground_state": {"method": "r²SCAN+rVV10", "program": "our DFT code", "energy_above_hull_meV_per_atom": 0, "magnetic_order": "antiferromagnetic"}, "notes_on_the_results": {"notes": ["Part of Sc 3d lies far down, among the s bands, which pull its lower mark down to −8.5 eV, and can pull its centre too, which comes out at −2.61 eV, so neither is given as a value.", "The highest energy at which Cs 5p holds most of the states is −8.02 eV, and the next band begins 2.85 eV above that."]}, "run_times": {"this_property": ["Our DFT code, r²SCAN+rVV10 single point with density of states (24 atoms, 48 k-points, 336-point k-mesh for the density of states, spin-polarised): 5.8 min on 16 vCPUs (AMD EPYC)."]}}